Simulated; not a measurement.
{"material": "amorphous SiO₂/largely crystalline HfO₂ with an oxide layer of 75% Ge and 25% Ce", "family": "dipole layers between amorphous silica and largely crystalline hafnia", "design": {"dopant": "Ge", "codopant": "Ce", "share": 25}, "added_cations_1e14_per_cm2": {"Ce": 1.81, "Ge": 5.44}, "method": "Learned potentials made this structure. NEP89 quenched the two films, and PET-MAD relaxed them, and then, with every mass set to 25 u, melted the middle of the stack at 5000 K, held it at 3200 K for 4.5 ps, cooled it to 1400 K in 9 ps and then to 100 K, and relaxed it. r²SCAN at 500 eV (PAW, Γ point, dipole correction) then relaxed it for up to 12 steps, towards 0.12 eV/Å. Atoms tagged 0 stayed where the potentials put them, and those tagged 2 moved as one body. The undoped stacks' and crystalline oxides' values were calculated beforehand in the DFT code, with the same PAW files. A threshold shift is the vacuum step of a blank, which is the same stack with a layer of HfO₂, less this stack's.", "check_against_measurements": "This method missed its check: for six elements, differences between mean shifts were 0.32 V off, where 0.25 was allowed and predicting no change gives 0.44. That supports a large change's direction, and not its size. The other quantities are unchecked. No measured shift was compared for Ce. No measured shift was compared for Ge.", "limits": "There is no silicon channel, gate metal or fixed charge, and the layer was put at the interface by hand. The potentials have no explicit long-range electrostatics. PET-MAD's energies favour large dipoles more than r²SCAN's do, so it probably exaggerates differences between layers. The slab's free faces can set its gap. The melt's height is fixed by an assumed volume for each oxide, which the added thickness mostly repeats.", "note": "This is one small glass. Its step scatters from glass to glass by 0.6 to 1.2 V, depending on the layer, so only the mean of many is a prediction. A state's shares are as the DFT code divides it among the atoms, and another division would give other shares.", "zero_of_the_shifts": "The blank only adds HfO₂ to HfO₂, which should shift nothing, yet its vacuum step lies 0.26 ± 0.05 V from that of the stack with no layer, for an unknown cause. So the zero of these shifts is unsure by about that much, and those from the blank were mostly more negative than the measured ones.", "threshold_shift_of_all_cells_V": {"mean": -0.281, "standard_error": 0.07, "cells": 121, "mean_from_the_stack_with_no_layer": -0.006}, "r2SCAN": {"vacuum_step_hafnia_less_silica_eV": -1.458, "slab_gap_eV": 1.377, "highest_filled_state_shares": {"O": 0.95, "Si": 0.0, "Hf": 0.05, "Ge": 0.0, "Ce": 0.0}, "lowest_empty_state_shares": {"O": 0.04, "Si": 0.0, "Hf": 0.0, "Ge": 0.0, "Ce": 0.95}, "threshold_shift_V": 0.312, "largest_force_left_eV_per_angstrom": 0.059, "dopants": {"Ce": {"effective_coordination_number": 4.24, "oxygen_bond_angstrom": 2.201, "share_of_its_oxygens_on_Si": 0.6, "share_of_its_oxygens_on_Hf": 0.4}, "Ge": {"effective_coordination_number": 4.45, "oxygen_bond_angstrom": 1.793, "share_of_its_oxygens_on_Si": 0.26, "share_of_its_oxygens_on_Hf": 0.57}}, "Si_O_Si_bridges": 42, "oxygens_on_one_Si": 12, "O_O_bonds": 0}, "structure_from_the_learned_potentials": {"cell_angstrom": [10.5, 10.5, 29.0], "elements": "O O O O O O O O O Si O O Si Si O Si Si Si O O O O O O O Si O O O O O Si O O O O O O O O O O Si Si Si O Si O O O Si O O O Si Si O O Si Si Si O Si O Si Si O O Si O Si Si O Hf O O Hf Hf Hf O O Hf Hf O O O O Hf O O O O Hf Hf Hf Hf Hf O O O O Hf Hf O O O Hf O Hf O O O Hf Hf O O Hf O O Hf O Hf O O O Hf Hf O O O O O O Hf O O O O O O O O O O O O Ge O O O Ge Ce Ge Ge Ce O O O O Ge O O O Ge O O O O", "tags": "011011101101010001010010001001110010000111001101111111010001000001001111211122121221111211221111112221122222122211212222221212211111221222121111111111111111111111111111", "positions_angstrom": [[2.528, 2.356, 7.667], [3.587, 9.849, 13.022], [9.616, 10.213, 10.706], [9.384, 2.866, 5.394], [2.926, 1.631, 12.353], [9.832, 6.826, 11.653], [1.159, 10.235, 12.3], [5.701, 1.542, 8.052], [4.214, 2.358, 10.249], [2.438, 8.546, 9.447], [9.777, 0.232, 5.664], [2.416, 7.918, 10.959], [1.121, 2.605, 8.441], [2.363, 0.391, 13.141], [4.651, 5.591, 5.124], [5.046, 5.304, 8.279], [5.757, 1.38, 6.439], [10.472, 0.035, 9.324], [10.267, 6.33, 7.48], [7.883, 3.477, 14.104], [6.161, 8.542, 7.782], [0.676, 4.146, 8.284], [6.464, 10.214, 12.44], [8.3, 8.687, 6.112], [2.06, 7.514, 8.265], [2.782, 2.344, 6.048], [5.173, 8.565, 18.486], [6.246, 7.569, 5.339], [6.214, 5.723, 7.247], [1.358, 9.716, 9.302], [0.702, 1.598, 9.714], [1.517, 4.127, 12.823], [2.756, 3.814, 5.36], [6.211, 10.37, 5.965], [6.838, 2.061, 10.483], [10.495, 1.789, 7.6], [9.468, 9.701, 8.118], [2.093, 6.323, 5.955], [4.251, 1.66, 5.826], [3.943, 9.07, 9.157], [2.925, 4.094, 11.99], [6.299, 8.702, 10.27], [6.706, 8.83, 6.285], [8.045, 3.649, 5.981], [10.063, 10.192, 12.271], [8.132, 4.874, 12.002], [3.29, 5.213, 5.943], [7.457, 7.765, 12.399], [1.904, 0.517, 14.706], [4.877, 6.635, 9.203], [3.888, 2.764, 11.793], [5.658, 4.041, 9.06], [2.494, 2.993, 16.379], [0.336, 4.447, 11.745], [1.117, 7.121, 6.994], [7.71, 4.97, 13.588], [1.428, 1.684, 5.4], [7.371, 4.934, 5.152], [9.78, 4.975, 8.246], [9.538, 5.276, 11.28], [6.162, 5.963, 5.641], [6.855, 2.518, 6.004], [9.676, 9.382, 6.548], [8.59, 4.231, 7.42], [10.389, 1.69, 5.968], [5.326, 8.21, 9.098], [3.717, 4.89, 7.473], [0.492, 8.458, 6.302], [6.263, 8.714, 11.882], [9.237, 5.183, 9.719], [5.651, 2.452, 9.444], [8.945, 7.475, 12.826], [3.466, 9.098, 23.876], [3.703, 4.32, 18.154], [0.137, 0.046, 20.068], [4.652, 0.727, 17.905], [1.717, 2.697, 23.445], [1.718, 7.946, 23.443], [6.416, 1.19, 16.52], [6.969, 6.657, 23.812], [3.585, 5.386, 20.173], [3.466, 5.282, 22.345], [5.218, 7.945, 23.444], [10.407, 2.302, 15.802], [9.426, 0.863, 13.176], [6.186, 5.518, 13.874], [8.445, 4.793, 18.397], [10.471, 0.032, 22.345], [9.401, 7.769, 18.298], [4.818, 1.221, 15.366], [10.465, 3.847, 23.869], [5.216, 9.412, 22.056], [1.505, 1.544, 19.737], [4.969, 1.653, 19.733], [5.271, 6.875, 19.814], [9.562, 3.014, 17.566], [3.094, 0.989, 16.231], [5.757, 3.259, 18.886], [10.468, 6.658, 23.812], [3.469, 1.407, 23.818], [1.718, 4.161, 22.054], [8.652, 6.428, 19.714], [3.282, 9.365, 18.614], [8.72, 9.416, 22.052], [1.72, 1.435, 21.864], [8.721, 6.687, 21.858], [8.717, 2.695, 23.438], [10.468, 9.099, 23.87], [10.388, 9.664, 18.173], [6.965, 3.846, 23.865], [5.214, 1.433, 21.858], [6.969, 1.406, 23.809], [9.614, 0.531, 15.288], [1.871, 6.597, 19.687], [5.217, 6.684, 21.86], [10.117, 9.282, 16.146], [5.216, 2.696, 23.439], [8.717, 4.164, 22.05], [8.723, 1.436, 21.856], [10.467, 5.281, 22.343], [1.72, 6.683, 21.86], [6.968, 0.03, 22.343], [7.506, 2.839, 17.102], [3.468, 3.848, 23.871], [0.018, 5.812, 20.188], [6.967, 5.281, 22.343], [3.468, 0.03, 22.349], [2.217, 5.539, 18.038], [7.205, 8.015, 19.776], [3.451, 7.899, 20.03], [3.24, 9.195, 16.431], [3.4, 0.234, 20.19], [1.72, 9.41, 22.052], [8.719, 7.948, 23.44], [6.549, 0.257, 20.026], [3.467, 6.656, 23.815], [10.468, 1.406, 23.815], [5.215, 4.162, 22.049], [1.475, 8.371, 18.641], [6.968, 9.097, 23.869], [4.294, 6.681, 15.784], [10.487, 4.584, 16.444], [9.49, 0.904, 17.517], [1.529, 5.045, 14.215], [3.206, 2.718, 19.326], [9.672, 8.863, 13.202], [6.668, 9.427, 18.875], [8.785, 6.311, 14.048], [7.204, 10.026, 17.371], [7.128, 5.679, 16.403], [2.902, 7.715, 15.486], [7.085, 1.764, 12.653], [6.721, 4.413, 17.74], [5.581, 5.543, 15.516], [9.911, 6.741, 16.278], [1.127, 2.786, 13.665], [2.506, 7.554, 13.786], [5.256, 2.84, 12.65], [4.984, 7.784, 12.291], [1.121, 3.603, 15.309], [1.827, 0.412, 17.971], [6.9, 5.588, 20.31], [1.349, 7.134, 16.068], [3.329, 8.24, 12.422], [7.675, 0.777, 15.078], [0.278, 2.894, 19.094], [5.331, 5.654, 18.255], [5.112, 4.069, 16.441]]}, "structure_after_r2SCAN": {"cell_angstrom": [10.5, 10.5, 29.0], "elements": "O O O O O O O O O Si O O Si Si O Si Si Si O O O O O O O Si O O O O O Si O O O O O O O O O O Si Si Si O Si O O O Si O O O Si Si O O Si Si Si O Si O Si Si O O Si O Si Si O Hf O O Hf Hf Hf O O Hf Hf O O O O Hf O O O O Hf Hf Hf Hf Hf O O O O Hf Hf O O O Hf O Hf O O O Hf Hf O O Hf O O Hf O Hf O O O Hf Hf O O O O O O Hf O O O O O O O O O O O O Ge O O O Ge Ce Ge Ge Ce O O O O Ge O O O Ge O O O O", "tags": "011011101101010001010010001001110010000111001101111111010001000001001111211122121221111211221111112221122222122211212222221212211111221222121111111111111111111111111111", "positions_angstrom": [[2.528, 2.356, 7.667], [3.262, 9.587, 13.221], [9.551, 10.198, 10.596], [9.384, 2.866, 5.394], [3.073, 1.49, 12.583], [9.617, 6.971, 11.659], [1.062, 10.367, 12.095], [5.701, 1.542, 8.052], [4.159, 2.262, 10.278], [2.428, 8.602, 9.384], [9.777, 0.232, 5.664], [2.264, 7.954, 10.869], [1.121, 2.605, 8.441], [2.199, 0.301, 13.141], [4.651, 5.591, 5.124], [5.046, 5.304, 8.279], [5.757, 1.38, 6.439], [10.468, 0.065, 9.263], [10.267, 6.33, 7.48], [7.806, 3.515, 14.024], [6.161, 8.542, 7.782], [0.676, 4.146, 8.284], [6.108, 10.331, 12.284], [8.3, 8.687, 6.112], [2.06, 7.514, 8.265], [2.782, 2.344, 6.048], [4.524, 8.136, 18.339], [6.246, 7.569, 5.339], [6.214, 5.723, 7.247], [1.393, 9.806, 9.168], [0.677, 1.631, 9.723], [1.334, 3.994, 12.797], [2.756, 3.814, 5.36], [6.211, 10.37, 5.965], [6.803, 2.088, 10.447], [10.495, 1.789, 7.6], [9.468, 9.701, 8.118], [2.093, 6.323, 5.955], [4.251, 1.66, 5.826], [3.974, 9.068, 9.209], [2.724, 3.914, 11.944], [6.395, 8.622, 10.26], [6.706, 8.83, 6.285], [8.045, 3.649, 5.981], [9.975, 10.246, 12.149], [7.99, 4.991, 11.947], [3.29, 5.213, 5.943], [7.337, 8.041, 12.643], [1.501, 0.335, 14.623], [4.879, 6.63, 9.204], [3.819, 2.686, 11.823], [5.578, 4.026, 9.086], [2.068, 2.667, 16.323], [0.2, 4.6, 11.805], [1.117, 7.121, 6.994], [7.57, 5.007, 13.531], [1.428, 1.684, 5.4], [7.371, 4.934, 5.152], [9.78, 4.975, 8.246], [9.415, 5.404, 11.275], [6.162, 5.963, 5.641], [6.855, 2.518, 6.004], [9.676, 9.382, 6.548], [8.59, 4.231, 7.42], [10.389, 1.69, 5.968], [5.355, 8.194, 9.109], [3.717, 4.89, 7.473], [0.492, 8.458, 6.302], [6.144, 8.792, 11.848], [9.226, 5.253, 9.705], [5.581, 2.435, 9.441], [8.82, 7.581, 12.916], [2.779, 8.654, 23.689], [3.065, 3.918, 17.913], [-0.52, -0.357, 19.885], [4.074, 0.228, 17.815], [1.03, 2.253, 23.259], [1.031, 7.502, 23.256], [6.109, 0.658, 16.301], [6.282, 6.213, 23.625], [2.887, 4.958, 19.982], [2.779, 4.838, 22.158], [4.53, 7.501, 23.257], [10.045, 1.924, 15.629], [9.197, 0.841, 13.029], [6.046, 5.532, 13.79], [7.826, 4.233, 18.313], [9.784, -0.412, 22.158], [8.787, 7.345, 18.172], [4.432, 0.88, 15.327], [9.778, 3.404, 23.682], [4.529, 8.968, 21.869], [0.898, 1.135, 19.554], [4.343, 1.24, 19.547], [4.607, 6.431, 19.634], [9.013, 2.652, 17.314], [2.705, 0.644, 16.193], [5.101, 2.799, 18.567], [9.781, 6.214, 23.625], [2.782, 0.964, 23.631], [1.031, 3.717, 21.867], [7.975, 5.946, 19.521], [2.638, 8.947, 18.443], [8.033, 8.972, 21.865], [1.032, 0.991, 21.677], [8.034, 6.243, 21.671], [8.03, 2.251, 23.252], [9.781, 8.655, 23.683], [9.712, 9.274, 18.051], [6.277, 3.402, 23.678], [4.527, 0.989, 21.671], [6.281, 0.962, 23.622], [9.334, 0.108, 15.094], [1.213, 6.168, 19.513], [4.53, 6.24, 21.673], [9.699, 8.818, 16.025], [4.528, 2.252, 23.252], [8.03, 3.72, 21.864], [8.036, 0.992, 21.669], [9.78, 4.837, 22.157], [1.033, 6.239, 21.673], [6.28, -0.414, 22.156], [6.952, 2.41, 16.832], [2.78, 3.405, 23.684], [-0.644, 5.373, 19.987], [6.279, 4.837, 22.156], [2.78, -0.413, 22.162], [1.555, 5.166, 17.818], [6.538, 7.538, 19.625], [2.761, 7.48, 19.844], [2.779, 8.938, 16.25], [2.741, -0.183, 20.017], [1.033, 8.966, 21.865], [8.032, 7.504, 23.253], [5.908, -0.194, 19.876], [2.78, 6.212, 23.628], [9.781, 0.963, 23.628], [4.528, 3.719, 21.862], [0.804, 7.905, 18.354], [6.281, 8.653, 23.682], [4.165, 6.664, 15.637], [10.002, 4.214, 16.243], [8.939, 0.512, 17.203], [1.402, 4.712, 14.291], [2.592, 2.304, 19.133], [9.668, 8.956, 13.242], [6.025, 8.964, 18.743], [8.646, 6.339, 14.057], [6.758, 9.514, 17.299], [6.692, 5.354, 16.404], [2.694, 7.487, 15.223], [6.994, 1.795, 12.584], [6.117, 3.966, 17.512], [5.268, 5.35, 15.354], [9.814, 6.441, 16.307], [0.812, 2.586, 13.445], [2.435, 7.124, 13.524], [5.203, 2.958, 12.608], [4.877, 7.808, 12.127], [0.729, 3.241, 15.169], [1.218, 0.001, 17.822], [6.214, 5.127, 20.128], [1.152, 6.87, 15.759], [3.199, 8.108, 12.32], [7.381, 0.375, 14.856], [-0.312, 2.47, 18.852], [4.672, 5.223, 18.085], [4.627, 3.851, 16.109]]}, "run_times": ["melt and quench of 2 cells with the learned potential PET-MAD, 64 runs (168 atoms): 2,099 to 6,248 s each on 4 vCPUs (AMD EPYC, Intel Xeon).", "r²SCAN relaxation, 127 runs (168 atoms): 336 to 10,335 s each on 16 vCPUs (AMD EPYC, Intel Xeon).", "HSE06 single point, 4 runs (168 atoms): 605 to 1,280 s each on 16 vCPUs (AMD EPYC, Intel Xeon)."]}